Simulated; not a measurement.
{"formula": "Cs2PoBr4Cl2", "space_group": "I4/mmm", "property": "relaxed structure and formation energy", "method": {"name": "r²SCAN+rVV10", "program": "our DFT code", "known_error": "On compounds with a large volume per atom in our tests, it missed measured formation enthalpies by 0.06 eV per atom and volumes by 1.7% on average."}, "notes": ["A learned potential took the relaxation's first steps, and DFT finished it. No distortion of lower symmetry was looked for, except any that an order of spins or orbitals brings, so the crystal may be unstable against one.", "The values with spin–orbit coupling rest on a further run, with no atom moved. All the others leave it out. In our tests on six compounds, our DFT code and VASP differed by 0.01 eV per atom on average in the coupling's effect on the formation energy.", "The hull is built from a list of measured and predicted phases of these elements, in the same method. Most of those were relaxed by a learned potential and then loosely by DFT, which in a few left the potential's cell as it was.", "Without spin–orbit coupling, which lowers free atoms of Tl, Pb, Bi and Po, the cohesive energy is too high.", "The density takes Po's mass number as 209.", "Our list of phases has no other structure of this formula, so none was compared.", "Nearly all the compounds of Po from which the hull is built are copies of like elements' compounds, so a missing competing phase is likelier than usual.", "Polonium has no stable isotope, so this crystal is radioactive.", "Without spin–orbit coupling, the gap in r²SCAN+rVV10 of a compound of Pb, Bi or Po can be far wider than the real one, as it is in PbTe and Bi₂Te₃.", "With spin–orbit coupling a gap in r²SCAN+rVV10 is usually too narrow, so it needn't be nearer the real one than the gap without."], "values": {"formation_energy_eV_per_atom": -1.45, "energy_above_hull_meV_per_atom": 4, "cohesive_energy_eV_per_atom": 2.84, "band_gap_eV": 2.86, "gap_is_direct": false, "least_direct_gap_eV": 3.2, "density_g_per_cm3": 4.56, "volume_Å3_per_atom": 35.01, "magnetic_order": "none", "formation_energy_with_spin_orbit_eV_per_atom": -1.394, "band_gap_with_spin_orbit_eV": 2.05, "least_direct_gap_with_spin_orbit_eV": 2.19, "dimensions_of_bonding": 3, "is_polar": false, "nearest_neighbours_Å": {"Po–Cl": 2.61, "Po–Br": 2.76, "Cs–Br": 3.82}, "neighbours": {"Cs": "8 Br at 3.82 Å and 4 Cl at 3.83 Å [CsBr₈Cl₄ cuboctahedron]", "Po": "2 Cl at 2.61 Å and 4 Br at 2.76 Å [PoCl₂Br₄ octahedron]", "Br": "1 Po at 2.76 Å and 4 Cs at 3.82 Å", "Cl": "1 Po at 2.61 Å and 4 Cs at 3.83 Å"}, "lowest_mixture_of_other_formulas": [{"formula": "Cs2PoBr6", "space_group": "Fm-3m", "share_of_atoms": 0.667, "formation_energy_eV_per_atom": -1.33}, {"formula": "Cs2PoCl6", "space_group": "Fm-3m", "share_of_atoms": 0.333, "formation_energy_eV_per_atom": -1.702, "structure_is_by_analogy": true}], "energy_above_that_mixture_meV_per_atom": 4}, "structure": {"cell": {"a": 7.653, "c": 10.761}, "sites": [["Cs", "4d", 0, 0.5, 0.25], ["Po", "2a", 0, 0, 0], ["Br", "8h", 0.2554, 0.2554, 0], ["Cl", "4e", 0, 0, 0.2429]], "relaxed_in": "r²SCAN+rVV10", "before_relaxation": {"source": "a guess, made by putting other elements into another crystal's structure, with its cell estimated from like compounds, by learned potentials and a fit to DFT's volumes", "space_group": "I4/mmm", "cell": {"a": 7.72, "c": 11.039}, "sites": [["Cs", "4d", 0, 0.5, 0.25], ["Po", "2a", 0, 0, 0], ["Br", "8h", 0.2526, 0.2526, 0], ["Cl", "4e", 0, 0, 0.2366]]}}, "notes_on_the_results": {"notes": ["The formation energy is relative to bcc Cs, simple cubic Po, solid Br₂ and Cl₂ molecules.", "The relaxed crystal is itself among the listed phases, one built by analogy with a form of Cs₂TeBr₄Cl₂.", "No moments survive from a start with parallel spins.", "The band gap is indirect, from the zone-boundary point k = (0.5, 0.5, 0.5) to the zone-boundary point k = (0.5, 0, 0.5). The least direct gap lies at the zone-boundary point k = (0.5, 0, 0.5). Here k is in the reciprocal axes of the conventional cell."]}, "run_times": {"relaxation_and_ground_state": ["The learned potential PET-MAD, first guess at the structure, which DFT may not use (9 atoms): 12 s on 4 vCPUs (AMD EPYC).", "Our DFT code, r²SCAN+rVV10 single point, 2 runs (9 atoms, 3×3×3 k-mesh): 16 s and 21 s (spin-polarised) on 4 vCPUs.", "Our DFT code, r²SCAN+rVV10 relaxation (9 atoms, 3×3×3 k-mesh, 10 steps): 70 s on 4 vCPUs (AMD EPYC).", "Our DFT code, r²SCAN+rVV10 relaxation (9 atoms, 5×5×5 k-mesh, 2 steps): 13 s on 16 vCPUs (Intel Xeon).", "Our DFT code, r²SCAN+rVV10 single point with band energies, 2 runs (9 atoms, 3×3×3 k-mesh): 18 s (bands at 39 k-points) and 21 s (bands at 28 k-points) on 4 vCPUs.", "Our DFT code, r²SCAN+rVV10+SOC single point with band energies, 2 runs (9 atoms, 3×3×3 k-mesh): 26 s (bands at 10 k-points) and 1.8 min (with a search for the band edges over many further k-points) on 16 vCPUs (Intel Xeon).", "Together these used 50 vCPU-minutes."]}}